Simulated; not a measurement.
{"formula": "Rh5Ir6Cu", "space_group": "Immm", "property": "relaxed structure and formation energy", "method": {"name": "r²SCAN", "program": "our DFT code", "known_error": "On alloys and other crystals with few anions or none in our tests, it missed measured formation enthalpies by 0.05 eV per atom and volumes by 1.5% on average. Its competing phases and elements may have used any of our builds. Put on one zero, their energies agreed within 0.13 meV per atom in nine of ten, but about one magnetic run in fifty ended in another state."}, "notes": ["A learned potential took the relaxation's first steps, and DFT finished it. No distortion of lower symmetry was looked for, except any that an order of spins or orbitals brings, so the crystal may be unstable against one.", "The values with spin–orbit coupling rest on a further run, with no atom moved. All the others leave it out. In our tests on six compounds, our DFT code and VASP differed by 0.01 eV per atom on average in the coupling's effect on the formation energy.", "The hull is built from a list of measured and predicted phases of these elements, in the same method. Most of those were relaxed by a learned potential and then loosely by DFT, which in a few left the potential's cell as it was.", "In our tests the cohesive energies of 22 transition metals missed by 0.4 eV per atom on average, and a compound carries its elements' errors in proportion.", "The states at the Fermi level are averaged over about 0.1 eV.", "A label such as Rh1 counts that element's sites, in the structure's order.", "The formation energy is relative to fcc Rh, fcc Ir and fcc Cu.", "Our list of phases has no other structure of this formula, so none was compared."], "structure": {"cell": {"a": 3.809, "b": 7.617, "c": 11.436}, "sites": [["Rh", "2a", 0, 0, 0], ["Rh", "4i", 0, 0, 0.3323], ["Rh", "4j", 0.5, 0, 0.1684], ["Ir", "4h", 0, 0.2513, 0.5], ["Ir", "8l", 0, 0.2504, 0.1662], ["Cu", "2d", 0.5, 0, 0.5]], "relaxed_in": "r²SCAN", "before_relaxation": {"source": "a calculated one from the Alexandria database", "space_group": "Immm", "cell": {"a": 3.847, "b": 7.703, "c": 11.543}, "sites": [["Rh", "2a", 0, 0, 0], ["Rh", "4i", 0, 0, 0.3329], ["Rh", "4j", 0.5, 0, 0.1685], ["Ir", "4h", 0, 0.2515, 0.5], ["Ir", "8l", 0, 0.2503, 0.1661], ["Cu", "2d", 0.5, 0, 0.5]]}}, "values": {"formation_energy_eV_per_atom": 0.03, "energy_above_hull_meV_per_atom": 56, "cohesive_energy_eV_per_atom": 6.12, "band_gap_eV": 0.0, "states_at_fermi_level_per_eV_per_atom": 1.19, "unenhanced_sommerfeld_coefficient_mJ_per_K2_per_mol_of_atoms": 2.8, "density_g_per_cm3": 17.33, "volume_Å3_per_atom": 13.82, "magnetic_order": "none", "formation_energy_with_spin_orbit_eV_per_atom": 0.017, "band_gap_with_spin_orbit_eV": 0.0, "states_at_fermi_level_with_spin_orbit_per_eV_per_atom": 1.16, "dimensions_of_bonding": 3, "is_polar": false, "nearest_neighbours_Å": {"Rh–Rh": 2.67, "Rh–Ir": 2.68, "Ir–Cu": 2.69}, "neighbours": {"Rh1": "8 Ir at 2.69 Å and 4 Rh at 2.71 Å [cuboctahedron]", "Rh2": "2 Rh at 2.67 Å, 8 Ir (6 at 2.69 and 2 at 2.71 Å) and 2 Cu at 2.70 Å [cuboctahedron]", "Rh3": "4 Rh (2 at 2.67 and 2 at 2.71 Å) and 8 Ir (2 at 2.68 and 6 at 2.70 Å) [cuboctahedron]", "Ir1": "6 Rh (2 at 2.69, 2 at 2.70 and 2 at 2.71 Å), 4 Ir at 2.69 Å and 2 Cu at 2.70 Å [cuboctahedron]", "Ir2": "7 Rh (1 at 2.68, 4 at 2.69 and 2 at 2.70 Å), 1 Cu at 2.69 Å and 4 Ir (2 at 2.69 and 2 at 2.70 Å) [cuboctahedron]", "Cu": "8 Ir (4 at 2.69 and 4 at 2.70 Å) and 4 Rh at 2.70 Å [cuboctahedron]"}, "shortest_distances_of_other_pairs_Å": {"Cu–Cu": 3.81}, "lowest_mixture_of_other_formulas": [{"formula": "Rh4Ir5", "space_group": "I4/mmm", "share_of_atoms": 0.875, "formation_energy_eV_per_atom": -0.028, "structure_is_from": "OQMD"}, {"formula": "Cu", "share_of_atoms": 0.083}, {"formula": "Rh2Ir", "space_group": "Immm", "share_of_atoms": 0.042, "formation_energy_eV_per_atom": -0.025, "structure_is_from": "Alexandria"}], "energy_above_that_mixture_meV_per_atom": 56}, "notes_on_the_results": {"notes": ["No lower state came from starting with parallel or opposed spins."]}, "run_times": {"relaxation_and_ground_state": ["The learned potential PET-MAD, first guess at the structure, which DFT may not use (12 atoms): 9 s on 4 vCPUs (AMD EPYC).", "Our DFT code, r²SCAN single point, 19 runs (12 atoms): from 15 s (189 k-points, light settings) to 59 s (189 k-points, spin-polarised, light settings) on 4 vCPUs (Intel Xeon), summing to 10 min.", "Our DFT code, r²SCAN single point, 3 runs (spin-polarised, light settings): from 30 s (24 atoms, 144 k-points) to 36 s (24 atoms, 150 k-points) on 16 vCPUs (Intel Xeon), summing to 98 s.", "Our DFT code, r²SCAN relaxation, 2 runs (12 atoms): 9 s (288 k-points, 5 steps) and 20 s (540 k-points, 4 steps) on 16 vCPUs (Intel Xeon).", "Our DFT code, r²SCAN single point with band energies (12 atoms, 288 k-points, bands at 192 k-points): 13 s on 16 vCPUs (Intel Xeon).", "Our DFT code, r²SCAN single point with density of states (12 atoms, 135 k-points, 1,080-point k-mesh for the density of states): 8 s on 16 vCPUs (AMD EPYC).", "Our DFT code, r²SCAN+SOC single point with density of states (12 atoms, 135 k-points, 1,080-point k-mesh for the density of states): 42 s on 16 vCPUs (Intel Xeon).", "Together these used 91 vCPU-minutes."]}}